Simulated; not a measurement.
{"formula": "MgIn2Se4", "space_group": "R-3m", "property": "effective masses", "method": {"name": "r²SCAN+rVV10 without spin–orbit coupling or phonons, as the bare bands' conductivity masses, averaged over each edge's carriers at 300 K", "program": "The DFT code and BoltzTraP2 26.3.1", "known_error": "In our tests against HSE06 with spin–orbit coupling, r²SCAN's mean masses were 8% off for the electrons of 12 semiconductors and 13% off for the holes of nine, which were mostly too light."}, "notes": ["A carrier's mass is the harmonic mean over directions.", "The distance to the next band is the least at one k-point, among the states within 0.1 eV of the edge.", "Spin–orbit coupling on its heavy atoms can change the masses markedly.", "Values are capped at 50 mₑ. A heavier mass is only rough, and the interpolation's noise can make it far too light.", "Coordinates of k are in the reciprocal axes of the conventional cell."], "caution": "The crystal's structure or ground state is in some doubt; see the notes after the results.", "structure": {"cell": {"a": 4.067, "c": 39.796}, "sites": [["Mg", "3a", 0, 0, 0], ["In", "6c", 0, 0, 0.2366], ["Se", "6c", 0, 0, 0.1273], ["Se", "6c", 0, 0, 0.2994]], "relaxed_in": "r²SCAN+rVV10", "starting_structure": "a calculated one from the Materials Project"}, "values": {"electron_mass_mₑ": 0.15, "electron_masses_by_direction_mₑ": {"in the ab plane": 0.14, "along c": 0.16}, "electron_density_of_states_mass_mₑ": 0.14, "effective_density_of_conduction_states_at_300_K_per_cm3": 1.3e+18, "conduction_bottom_at": "Γ", "distance_to_the_next_conduction_band_eV": 1.08, "hole_mass_mₑ": 2.4, "hole_masses_by_direction_mₑ": {"in the ab plane": 1.6, "along c": "over 50"}, "hole_density_of_states_mass_mₑ": 7.8, "effective_density_of_valence_states_at_300_K_per_cm3": 5.5e+20, "valence_top_at": "near k = (0, 0.09, 0.4)", "distance_to_the_next_valence_band_eV": 0.0}, "ground_state": {"method": "r²SCAN+rVV10", "program": "dft", "energy_above_hull_meV_per_atom": 0, "magnetic_order": "none"}, "notes_on_the_results": {"notes": ["The valence band comes within 0.02 eV of its top at Γ too.", "Holes, whose edge lies at a point near k = (0, 0.09, 0.4): 1.60 mₑ in the ab plane and 120 along c, with a harmonic mean of 2.38. Their band comes within 0.02 eV of that edge at Γ, where the gap counts as direct. Their density-of-states mass, with all bands and valleys, is 7.84 mₑ. At the edge's own wavevector, the next band lies 0.25 eV lower. Among the states within 0.1 eV of the edge, that vertical distance falls to zero.", "The remaining notes are on the crystal's structure and ground state.", "At its size, the gap in r²SCAN+rVV10 is typically 20 to 40% too narrow, by our tests, and can be under half the real one."]}, "run_times": {"this_property": ["r²SCAN+rVV10 single point with band energies, 3 runs (7 atoms, 128 k-points): from 8 s (bands at 1 k-point) to 13 s (bands at 41 k-points) on 4 vCPUs (AMD EPYC), summing to 31 s.", "r²SCAN+rVV10 single point with band energies, 4 runs (7 atoms, 128 k-points): from 5 s (bands at 170 k-points) to 10 s (bands at 320 k-points) on 16 vCPUs (AMD EPYC), summing to 31 s.", "BoltzTraP2, band interpolation and Boltzmann transport (7 atoms, 3 bands, 484 irreducible k-points): 18 s on 4 vCPUs (AMD EPYC).", "Together these used 12 vCPU-minutes."]}}